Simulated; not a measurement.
{"formula": "NiGe", "space_group": "Pnma", "property": "Bader charges", "method": {"name": "r²SCAN, with Bader's analysis of the density", "program": "our DFT code", "known_error": "In our tests on over 100 crystals, our DFT code's and VASP's mean charges of an element differed by 0.01 e in the median, and by about 0.3 e at most, in perchlorates, where our DFT code's match a calculation with all the electrons."}, "notes": ["A Bader charge is not an oxidation state: in a salt it's usually smaller, and in an alloy it also counts how the atoms share the space.", "Our own script averages the atoms' charges, and gives any maximum of the density on a bond between two like atoms of a non-metal or metalloid to those atoms.", "Electrons between the atoms, as in an electride, count as an atom's unless the density has a maximum there."], "values": {"mean_charges_e": {"Ni": -0.16, "Ge": 0.16}, "mean_basin_volumes_Å3": {"Ni": 11.9, "Ge": 14.7}}, "structure": {"cell": {"a": 5.295, "b": 3.464, "c": 5.794}, "sites": [["Ni", "4c", 0.0053, 0.25, 0.1925], ["Ge", "4c", 0.1904, 0.25, 0.5869]], "relaxed_in": "r²SCAN", "starting_structure": "a measured one from the Crystallography Open Database"}, "ground_state": {"method": "r²SCAN", "program": "our DFT code", "energy_above_hull_meV_per_atom": 0, "magnetic_order": "none"}, "run_times": {"this_property": ["Our DFT code, r²SCAN single point with Bader charges (8 atoms, 840 k-points): 22 s on 4 vCPUs (AMD EPYC)."]}}